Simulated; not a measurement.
{"formula": "Ca5AgZn2", "space_group": "I4/mcm", "property": "electric field gradients and quadrupole couplings", "method": {"name": "r²SCAN", "program": "dft", "known_error": "In our tests on 74 crystals, 83 quadrupole couplings of various elements lay typically 10% from the measured ones, and within 25% four times in five, though small ones can be far off."}, "notes": ["The gradients are for atoms at rest. Vzz is the tensor's principal value of largest size. A coupling is the size of eQVzz/h, for the isotope's tabulated quadrupole moment Q (Stone, IAEA, INDC(NDS)-0833, 2021). A site's number counts its element's sites in the structure's order."], "caution": "Some of these results are doubtful; see the notes after them.", "structure": {"cell": {"a": 7.804, "c": 15.403}, "sites": [["Ca", "4c", 0, 0, 0], ["Ca", "16l", 0.1715, 0.6715, 0.1463], ["Ag", "4a", 0, 0, 0.25], ["Zn", "8h", 0.3847, 0.8847, 0]], "relaxed_in": "r²SCAN", "starting_structure": "a calculated one from the Alexandria database"}, "values": {"sites": {"Ca1": {"Vzz_1e21_V_per_m2": 1.36, "asymmetry": 0.0, "isotope": "43Ca", "quadrupole_coupling_size_MHz": 1.34, "highest_NQR_line_MHz": 0.288}, "Ca2": {"Vzz_1e21_V_per_m2": 0.48, "asymmetry": 0.41, "isotope": "43Ca", "quadrupole_coupling_size_MHz": 0.475, "highest_NQR_line_MHz": 0.1}, "Ag": {"Vzz_1e21_V_per_m2": -3.99, "asymmetry": 0.0}, "Zn": {"Vzz_1e21_V_per_m2": 1.88, "asymmetry": 0.17, "Vzz_axis": "at right angles to c", "isotope": "67Zn", "quadrupole_coupling_size_MHz": 5.54, "highest_NQR_line_MHz": 1.65}}}, "ground_state": {"method": "r²SCAN", "program": "dft", "energy_above_hull_meV_per_atom": 0, "magnetic_order": "none"}, "notes_on_the_results": {"notes": ["At Ca1, Ca2 and Ag, a coarser mesh of k-points may change the gradient by up to a quarter, or by 0.04 × 10²¹ V/m² where it is small."]}, "run_times": {"this_property": ["r²SCAN single point with electric field gradients (16 atoms, 432 k-points): 18 s on 16 vCPUs (AMD EPYC).", "r²SCAN single point with electric field gradients (16 atoms, 200 k-points): 35 s on 4 vCPUs (Intel Xeon).", "Together these used 7.1 vCPU-minutes."]}}